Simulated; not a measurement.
{"formula": "BaSbO2At", "space_group": "Cmcm", "property": "effective masses", "method": {"name": "r²SCAN+rVV10 without spin–orbit coupling or phonons, as the bare bands' conductivity masses, averaged over each edge's carriers at 300 K", "program": "The DFT code and BoltzTraP2 26.3.1", "known_error": "Without spin–orbit coupling, masses in compounds of Tl, Pb, Bi, Po or At can be far off, and in our tests on two lead chalcogenides were about four times the measured ones or more."}, "notes": ["A carrier's mass is the harmonic mean over directions.", "The distance to the next band is the least at one k-point, among the states within 0.1 eV of the edge.", "Spin–orbit coupling on its heavy atoms can change the masses markedly.", "Coordinates of k are in the reciprocal axes of the conventional cell.", "The remaining notes are on the crystal's structure and ground state.", "Nearly all the compounds of At from which the hull is built are copies of like elements' compounds, so a missing competing phase is likelier than usual.", "Spin–orbit coupling, left out unless a result names it, is strong in At. In our r²SCAN tests it raised four astatides' formation energies by 0.2 eV per At atom, lowered KAtF₄'s by as much, and narrowed the astatides' gaps by up to 0.9 eV.", "The gap in r²SCAN+rVV10 is typically 20 to 30% too narrow, by our tests.", "With spin–orbit coupling a gap in r²SCAN+rVV10 is usually too narrow, so it needn't be nearer the real one than the gap without."], "caution": "Some of these results are doubtful; see the notes after them.", "values": {"electron_mass_mₑ": 0.74, "electron_masses_by_direction_mₑ": {"along c": 0.6, "along b": 0.76, "along a": 0.95}, "electron_density_of_states_mass_mₑ": 1.1, "effective_density_of_conduction_states_at_300_K_per_cm3": 2.9e+19, "conduction_bottom_at": "near k = (0.27, 0, 0)", "distance_to_the_next_conduction_band_eV": 0.59, "hole_mass_mₑ": 2.3, "hole_masses_by_direction_mₑ": {"along c": 1.4, "along a": 1.9, "along b": 12}, "hole_density_of_states_mass_mₑ": 3.8, "effective_density_of_valence_states_at_300_K_per_cm3": 1.8e+20, "valence_top_at": "near k = (0.56, 0, 0)", "distance_to_the_next_valence_band_eV": 0.47}, "structure": {"cell": {"a": 6.074, "b": 14.594, "c": 5.657}, "sites": [["Ba", "4c", 0, 0.103, 0.25], ["Sb", "4c", 0, 0.4386, 0.25], ["O", "8e", 0.2886, 0, 0], ["At", "4c", 0, 0.7498, 0.25]], "relaxed_in": "r²SCAN+rVV10", "starting_structure": "a guess, made by putting other elements into another crystal's structure, with its cell estimated from like compounds, by learned potentials and a fit to DFT's volumes"}, "ground_state": {"method": "r²SCAN+rVV10", "program": "dft", "energy_above_hull_meV_per_atom": 0, "magnetic_order": "none"}, "notes_on_the_results": {"notes": ["With spin–orbit coupling the valence top is at Γ, so the holes' masses may differ from these."]}, "run_times": {"this_property": ["r²SCAN+rVV10 single point with band energies, 2 runs (10 atoms, 36 k-points): 37 s (bands at 42 k-points) and 37 s (bands at 2 k-points) on 4 vCPUs (Intel Xeon).", "r²SCAN+rVV10 single point with band energies, 5 runs (10 atoms, 36 k-points): from 17 s (bands at 124 k-points) to 37 s (bands at 261 k-points) on 16 vCPUs, summing to 2.2 min.", "BoltzTraP2, band interpolation and Boltzmann transport (10 atoms, 5 bands, 632 irreducible k-points): 14 s on 4 vCPUs (Intel Xeon).", "Together these used 42 vCPU-minutes."]}}